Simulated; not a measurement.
{"formula": "La2Ni3PtGa4", "space_group": "P-4m2", "property": "Bader charges", "method": {"name": "r²SCAN, with Bader's analysis of the density", "program": "our DFT code", "known_error": "In our tests on over 100 crystals, our DFT code's and VASP's mean charges of an element differed by 0.01 e in the median, and by about 0.3 e at most, in perchlorates, where our DFT code's match a calculation with all the electrons."}, "notes": ["Sites are numbered by element in the order of the structure's list, and are given only where an element's atoms differ by 0.05 e or more.", "A Bader charge is not an oxidation state: in a salt it's usually smaller, and in an alloy it also counts how the atoms share the space.", "Our own script averages the atoms' charges, and gives any maximum of the density on a bond between two like atoms of a non-metal or metalloid to those atoms.", "Electrons between the atoms, as in an electride, count as an atom's unless the density has a maximum there.", "The values leave out spin–orbit coupling."], "caution": "The crystal's structure or ground state is in some doubt; see the notes after the results.", "values": {"mean_charges_e": {"La": 1.55, "Ni": -0.58, "Pt": -1.24, "Ga": -0.03}, "charges_of_unlike_sites_e": {"Ni1": -0.26, "Ni2": -0.74, "Ga1": -0.11, "Ga2": -0.11, "Ga3": 0.05}, "mean_basin_volumes_Å3": {"La": 21.1, "Ni": 16.2, "Pt": 23.2, "Ga": 16.1}}, "structure": {"cell": {"a": 4.207, "c": 10.082}, "sites": [["La", "2g", 0, 0.5, 0.2552], ["Ni", "1a", 0, 0, 0], ["Ni", "2g", 0, 0.5, 0.6261], ["Pt", "1b", 0.5, 0.5, 0], ["Ga", "1c", 0.5, 0.5, 0.5], ["Ga", "1d", 0, 0, 0.5], ["Ga", "2g", 0, 0.5, 0.8664]], "relaxed_in": "r²SCAN", "starting_structure": "a calculated one from the Alexandria database"}, "ground_state": {"method": "r²SCAN", "program": "our DFT code", "energy_above_hull_meV_per_atom": 32, "magnetic_order": "antiferromagnetic", "kind_of_order_is_decided_in_this_method": false}, "notes_on_the_results": {"notes": ["The remaining notes are on the crystal's structure and ground state.", "The magnetic order is undecided, since the lowest states are too close to rank with confidence. DFT often gives a metal weak moments that the real one lacks, so this one's may not be real."]}, "run_times": {"this_property": ["Our DFT code, r²SCAN single point with Bader charges (20 atoms, 288 k-points, spin-polarised): 2.3 min on 16 vCPUs (AMD EPYC)."]}}